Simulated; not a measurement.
{"title": "Diffusion of K through Pd₂Si, by Pd vacancies", "series": ["Guests in Pd₂Si, on the Pd site", "K in silicides, on a metal's site"], "method": "Plane-wave PAW DFT in our DFT code, in a neutral periodic cell of the ideal crystal, of fixed size, at 0 K, with no zero-point energy or spin–orbit coupling. The learned potential PET-OMat-S 1.0 proposed starting structures, and gives none of the values. r²SCAN relaxed them with quicker settings: a 2×2×2 k-mesh, a smearing of 0.2 eV, coarser grids, larger cores for a host's late metals, and plane waves that fade out around 390 eV. r²SCAN's energies are single points at those structures, on a 6×6×5 mesh (interpolated from a coarser one) with that cutoff at 390 eV and a search for lower electronic and magnetic states, and are extrapolated from a smearing of 0.1 eV to none. PBEsol, RPBE and optB86b-vdW gave single points on the coarse mesh, with spin only where r²SCAN has moments and with those structures stretched to each one's own lattice, and take r²SCAN's correction for the mesh.", "search": "The potential found 27 forms and tried 102 paths between them. r²SCAN then made 23 relaxations, screened the saddles that could matter by single points, and made 23 climbing-image elastic bands, from bent starts. No saddle's vibrations were calculated. The search allows one vacancy, within 5.1 Å of the guest, and at most one host atom on a wrong site, so it leaves out clusters of vacancies. This is diffusion through the perfect lattice, while in a real film grain boundaries are often much faster.", "definitions": "The migration barrier is the highest saddle of the lowest path found on which the guest can travel without end, over the defect's lowest form. The pair has to travel as a whole, so the vacancy must also get round the guest, or leave it and come back. A binding energy is positive where the two attract. The activation energies are the highest saddle over the lone guest on its site, with and without the cost of making the vacancy, and hold at low temperature while few guests are paired. But where a vacancy costs less than the binding energy, most guests on these sites are paired in equilibrium, so the one with equilibrium vacancies counts from the pair, and equals the migration barrier. Clusters aren't allowed for. A guest that prefers another sort of site has to pay that difference too. A removed host atom goes to a reservoir at either of two limits. Each is where the host meets that pure element (face-centred cubic Pd; diamond-cubic Si) or, if that comes first, where the other element's vacancies cost nothing. Each method has its own limits, which are named as in r²SCAN. These are outer bounds, which ignore antisites, the host's other compounds and any that the guest would form. A relaxation volume is by how much the defect would swell the crystal at a fixed shape (which the bulk modulus also assumes), and directions are on the conventional cell's three axes.", "known_errors": "Against measurements, the main method's activation energies with equilibrium vacancies, taken at a pure element's chemical potential or midway between the two and not at these records' narrower limits, were 51% off on average (2.25 eV, and at worst 101% too high, for Mo in MoSi₂) for 10 cases in TiC, ZrC, NbC, NiAl, MoSi₂, TiSi₂, CoSi₂ and TiN, and 9 were too high. That misses our mark for the values. The other functionals erred alike. The cell's size and the search's limits explain a part. The rest, which wasn't tested, is probably that real samples are off stoichiometry, and diffuse by clusters of defects or along boundaries. So diffusion in a real film may be many decades faster. The barrier wasn't checked apart from the other terms. In tests, a final mesh 1.6 times as dense moved 9 barriers by 0.01 eV on average (0.4% of their size, and 0.03 eV at most), and 21 vacancies' formation energies by 0.03 eV on average (1.4% of their size, and 0.13 eV at most). Cells of twice the size moved 14 barriers by 0.09 eV on average (3.0% of their size, and 0.39 eV at most), and 12 vacancies' formation energies by 0.07 eV on average (2.3% of their size, and 0.29 eV at most). VASP in our DFT code's place moved 7 barriers by 0.01 eV on average (0.3% of their size, and 0.02 eV at most), and 4 vacancies' formation energies by 0.01 eV on average (0.3% of their size, and 0.02 eV at most). The search can miss a lower path or form. Of 53 routes that a test searched again, twice as hard and with other potentials, 4 ended with a saddle or a resting form over 0.1 eV lower, and 2 with one that much higher, by up to 23% of the barrier. Binding energies are less sure in proportion. The denser mesh moved 7 of them by 0.03 eV on average (9% of their size, and 0.06 eV at most), and the larger cells moved 10 by 0.04 eV (10%, and 0.14 eV at most).", "doubts": ["Some of these results are doubtful; see the notes after them."], "host": {"name": "Pd₂Si", "structure": "Fe₂P type", "space_group": "P-62m (189)", "r²SCAN lattice constants, Å": [6.468, 6.468, 3.505], "r²SCAN bulk modulus, GPa": 194, "supercell": "108 sites, at least 11.2 Å from their images", "formation energy, eV per atom": {"r²SCAN": -0.69, "PBEsol": -0.76, "RPBE": -0.66, "optB86b-vdW": -0.67}, "r²SCAN mean Bader charges, e": {"Pd": -0.39, "Si": 0.78}, "r²SCAN chemical potentials, in eV from the pure elements'": {"Pd-rich": {"Pd": 0.0, "Si": -2.08}, "Si-rich": {"Pd": -1.04, "Si": 0.0}}}, "values": {"migration barrier, eV": {"r²SCAN": 1.26, "PBEsol": 1.42, "RPBE": 1.21, "optB86b-vdW": 1.31}, "vacancy's formation energy, eV": {"against pure Pd": {"r²SCAN": 1.58, "PBEsol": 1.71, "RPBE": 1.44, "optB86b-vdW": 1.64}, "Pd-rich": {"r²SCAN": 1.58, "PBEsol": 1.71, "RPBE": 1.44, "optB86b-vdW": 1.64}, "Si-rich": {"r²SCAN": 0.54, "PBEsol": 0.57, "RPBE": 0.45}}, "activation energy with equilibrium vacancies, eV": {"Pd-rich": {"r²SCAN": 2.31, "PBEsol": 2.56, "RPBE": 2.13, "optB86b-vdW": 2.39}, "Si-rich": {"r²SCAN": 1.27, "PBEsol": 1.42, "RPBE": 1.21, "optB86b-vdW": 1.38}}, "binding energy of the lowest pair, eV": {"r²SCAN": 0.52, "PBEsol": 0.58, "RPBE": 0.53, "optB86b-vdW": 0.56}, "activation energy at a fixed concentration of vacancies, eV": {"r²SCAN": 0.74, "PBEsol": 0.85, "RPBE": 0.68, "optB86b-vdW": 0.75}, "the path's highest hop that moves the guest": {"in which": "an atom of Pd moves 2.69 Å and the guest moves 2.1 Å", "its top over the lowest pair, eV": {"r²SCAN": 1.25, "PBEsol": 1.29, "RPBE": 1.2, "optB86b-vdW": 1.21}}, "directions": "That barrier is for travel within the (0 0 1) plane or any equivalent. A vacancy that goes further than 5.1 Å from the guest wasn't tried, and might open more directions at that barrier.", "migration barrier in all three dimensions (an upper bound), eV": {"r²SCAN": 4.42, "PBEsol": 4.19, "RPBE": 4.04, "optB86b-vdW": 4.11}}, "rates": {"about": "Each is log₁₀ of a rate in s⁻¹, as ν exp(−E/kT) with that functional's energy. ν is 2.3 THz, the frequency in a sine-shaped well of the limiting hop's r²SCAN height, length and mass. That leaves out the entropy and the number of equivalent hops, which can add two or more decades, and an error of 0.1 eV is 0.75 decades at 400 °C.", "one pair's passages over the highest saddle": {"100 °C": {"r²SCAN": -4.6, "PBEsol": -6.9, "RPBE": -4.0, "optB86b-vdW": -5.3}, "400 °C": {"r²SCAN": 2.9, "PBEsol": 1.7, "RPBE": 3.3, "optB86b-vdW": 2.6}, "800 °C": {"r²SCAN": 6.5, "PBEsol": 5.7, "RPBE": 6.7, "optB86b-vdW": 6.2}}}, "the lowest form, in r²SCAN": {"form": "The guest lies off the sites, 1.06 Å from the nearest. Empty or shared sites: Pd (1.1 Å from the guest), Si (1.8 Å from the guest), Pd (2.1 Å from the guest). An atom of Si (3.0 Å from the guest) lies off the sites, 2.31 Å from an atom of Pd.", "guest's nearest atoms' distances, Å": {"Pd": [2.89, 2.93, 2.98, 3.23, 3.25, 3.28, 3.34, 3.41, 3.59], "Si": [3.03, 3.05, 3.11, 3.28, 3.31, 3.41]}, "guest's Bader charge, e": 0.69, "guest's Bader volume, Å³": 15.6, "guest's moment, μB": 0.0, "relaxation volume, Å³": 13.9, "atoms around the guest (x y z from it, Å)": "Pd 1.56 0.62 -2.35; Pd -2.39 -0.85 1.46; Pd 2.33 -1.78 -0.54; Si -0.17 -1.31 2.72; Si -0.01 2.71 1.40; Si -0.02 -1.23 -2.86; Pd 1.75 2.69 -0.35; Pd -0.68 0.98 3.02; Si 3.19 0.59 -0.48; Pd -1.56 -2.85 -0.47; Si -3.23 0.59 -0.42; Pd -2.33 -0.82 -2.25; Pd -2.38 2.12 1.21; Si 0.08 2.57 -2.25"}, "the highest saddle, in r²SCAN": {"on a hop in which": "an atom of Pd moves 2.65 Å", "guest's nearest atoms' distances, Å": {"Pd": [2.8, 2.84, 2.92, 2.94, 3.08, 3.15, 3.38, 3.44, 3.44], "Si": [3.05, 3.05, 3.06, 3.22, 3.27, 3.47]}, "guest's Bader charge, e": 0.66, "guest's Bader volume, Å³": 14.5, "guest's moment, μB": 0.0, "relaxation volume, Å³": 17.3, "atoms around the guest (x y z from it, Å)": "Pd 1.86 0.67 -1.98; Pd 1.86 0.72 2.02; Pd -2.09 -0.78 1.89; Pd -2.08 -0.78 -1.93; Si 0.25 -1.15 2.81; Si 0.26 -1.17 -2.81; Si -2.99 0.65 -0.01; Pd 2.59 -1.68 -0.02; Pd -1.35 -2.84 -0.02; Si 0.29 2.64 1.81; Si 0.32 2.67 -1.86; Pd 1.98 2.74 0.02; Pd -2.09 2.18 -1.65; Pd -2.12 2.16 1.63; Si 3.41 0.67 0.01"}, "path": {"about": "Energies here are r²SCAN's with the quicker settings, over form A, which is the lowest with the final ones. These hops can be repeated without end, and each round advances the guest by 3.23 Å along [0 1 0] on average.", "forms": {"A": {"energy, eV": 0.0, "form": "The guest lies off the sites, 1.06 Å from the nearest. Empty or shared sites: Pd (1.1 Å from the guest), Si (1.8 Å from the guest), Pd (2.1 Å from the guest). An atom of Si (3.0 Å from the guest) lies off the sites, 2.31 Å from an atom of Pd."}, "B": {"energy, eV": 0.54, "form": "The guest lies off the sites, 0.82 Å from the nearest. Empty or shared sites: Pd (0.8 Å from the guest), Si (2.0 Å from the guest), Si (2.2 Å from the guest), Pd (4.4 Å from the guest). An atom of Si (3.1 Å from the guest) lies off the sites, 2.36 Å from an atom of Pd. An atom of Si (3.2 Å from the guest) lies off the sites, 2.37 Å from an atom of Pd."}, "C": {"energy, eV": 0.46, "form": "The guest lies off the sites, 0.79 Å from the nearest. Empty or shared sites: Pd (0.8 Å from the guest), Si (2.1 Å from the guest), Si (2.2 Å from the guest), Pd (5.0 Å from the guest). An atom of Si (3.0 Å from the guest) lies off the sites, 2.36 Å from an atom of Pd. An atom of Si (3.0 Å from the guest) lies off the sites, 2.36 Å from an atom of Pd."}, "D": {"energy, eV": 0.63, "form": "The guest is on a site of Pd, 0.69 Å from its centre. Empty or shared sites: Si (2.2 Å from the guest), Si (2.2 Å from the guest), Pd (5.1 Å from the guest). An atom of Si (3.0 Å from the guest) lies off the sites, 2.37 Å from an atom of Pd. An atom of Si (3.0 Å from the guest) lies off the sites, 2.38 Å from an atom of Pd."}, "E": {"energy, eV": 0.79, "form": "The guest is on a site of Pd, 0.39 Å from its centre. Empty or shared sites: Si (2.4 Å from the guest), Pd (4.5 Å from the guest). An atom of Si (3.1 Å from the guest) lies off the sites, 2.38 Å from an atom of Pd."}, "F": {"energy, eV": 0.14, "form": "The guest lies off the sites, 1.21 Å from the nearest. Empty or shared sites: Pd (1.2 Å from the guest), Si (1.9 Å from the guest), Si (1.9 Å from the guest), Pd (2.3 Å from the guest). An atom of Si (3.0 Å from the guest) lies off the sites, 2.35 Å from an atom of Pd. An atom of Si (3.0 Å from the guest) lies off the sites, 2.35 Å from an atom of Pd."}}, "hops": [{"from": "A", "to": "A", "in which": "the guest moves 1.34 Å, an atom of Si moves 1.34 Å and an atom of Si moves 1.34 Å", "top, eV": 0.39}, {"from": "A", "to": "B", "in which": "an atom of Pd moves 2.63 Å", "top, eV": 1.12}, {"from": "B", "to": "C", "in which": "the guest moves 1.4 Å and an atom of Si moves 1.15 Å", "top, eV": 0.88}, {"from": "C", "to": "D", "in which": "an atom of Pd moves 2.65 Å", "top, eV": 1.3}, {"from": "D", "to": "E", "in which": "the guest moves 0.83 Å, an atom of Si moves 0.82 Å, an atom of Si moves 0.77 Å and an atom of Si moves 0.73 Å", "top, eV": 0.83}, {"from": "E", "to": "F", "in which": "an atom of Pd moves 2.69 Å and the guest moves 2.1 Å", "top, eV": 1.25}, {"from": "F", "to": "E", "in which": "an atom of Pd moves 2.55 Å", "top, eV": 1.03}, {"from": "E", "to": "D", "in which": "the guest moves 0.83 Å, an atom of Si moves 0.82 Å, an atom of Si moves 0.77 Å and an atom of Si moves 0.73 Å", "top, eV": 0.83}, {"from": "D", "to": "C", "in which": "an atom of Pd moves 2.65 Å", "top, eV": 1.3}, {"from": "C", "to": "B", "in which": "the guest moves 1.4 Å and an atom of Si moves 1.15 Å", "top, eV": 0.88}, {"from": "B", "to": "A", "in which": "an atom of Pd moves 2.63 Å", "top, eV": 1.12}]}, "notes_on_the_results": {"doubts": ["The host's atoms are arranged otherwise in the lowest pair than round the lone vacancy. The other methods take r²SCAN's choice for each, which may itself make their binding energies differ."]}, "run_times": ["r²SCAN relaxation of the perfect supercell, in our DFT code (108 atoms): 83 s on 16 vCPUs (AMD EPYC).", "r²SCAN single points at the full cutoff, on the fine mesh with a search for lower electronic states, and on the coarse mesh, in our DFT code, 8 runs (107 to 108 atoms): 26 to 46 s each on one H100.", "single points in PBEsol, RPBE, optB86b-vdW, in our DFT code, 4 runs (107 to 108 atoms): 11 to 25 s each on one H100.", "relaxations of a reference crystal or molecule in each functional, in our DFT code, 8 runs (1 to 9 atoms): 5 to 43 s each on 8 vCPUs (AMD EPYC, Intel Xeon).", "a search for forms and paths with the learned potential PET-OMat-S 1.0, which only proposes structures (107 atoms): 865 s on 8 vCPUs (AMD EPYC).", "a stretch of the search for the lowest path, which is many r²SCAN relaxations and elastic bands, in our DFT code (107 atoms): 548 s on one H100.", "a search for single sites' forms with the learned potential PET-OMat-S 1.0, which only proposes structures, 2 runs (107 to 108 atoms): 205 to 696 s each on 4 vCPUs (AMD EPYC, Intel Xeon).", "r²SCAN relaxations of one site, in our DFT code, 2 runs (107 to 108 atoms): 579 to 681 s each on 8 vCPUs (AMD EPYC 9755, Intel Xeon)."]}